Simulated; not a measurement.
{"formula": "Pb5MnSb2O11", "space_group": "Cmcm", "property": "effective masses", "method": {"name": "r²SCAN+U without spin–orbit coupling or phonons, as the bare bands' conductivity masses, averaged over each edge's carriers at 300 K", "program": "The DFT code and BoltzTraP2 26.3.1"}, "notes": ["A carrier's mass is the harmonic mean over directions.", "The distance to the next band is the least at one k-point, among the states within 0.1 eV of the edge.", "Spin–orbit coupling on its heavy atoms can change the masses markedly.", "The moments are held in their order, which a real crystal may have lost at 300 K. Another order, even of nearly the same energy, can halve or double a heavy mass.", "Values are capped at 50 mₑ. A heavier mass is only rough, and the interpolation's noise can make it far too light.", "These masses can depend strongly on the U, and with the same U two codes differed by a quarter in one of our tests. Real carriers in such a crystal may hop as small polarons, which are left out.", "Coordinates of k are in the reciprocal axes of the conventional cell.", "The remaining notes are on the crystal's structure and ground state.", "In our tests on oxides of divalent Mn or Ni, the gap in r²SCAN with a U was mostly too narrow, by up to 1.8 eV.", "r²SCAN+U can choose the wrong magnetic order, or give one to a crystal that really has none."], "caution": "Some of these results are doubtful; see the notes after them.", "values": {"electron_mass_mₑ": 0.29, "electron_masses_by_direction_mₑ": {"along c": 0.27, "along a": 0.29, "along b": 0.31}, "electron_density_of_states_mass_mₑ": 0.28, "effective_density_of_conduction_states_at_300_K_per_cm3": 3.8e+18, "conduction_bottom_at": "Γ", "distance_to_the_next_conduction_band_of_its_spin_eV": 1.33, "hole_mass_mₑ": 9.7, "hole_masses_by_direction_mₑ": {"along a": 5.2, "along c": 9.7, "along b": "over 50"}, "hole_density_of_states_mass_mₑ": 8.3, "effective_density_of_valence_states_at_300_K_per_cm3": 6e+20, "valence_top_at": "zone-boundary point k = (0.5, 0.5, 0.5)", "distance_to_the_next_valence_band_of_its_spin_eV": 0.33}, "structure": {"cell": {"a": 9.113, "b": 11.569, "c": 10.98}, "sites": [["Pb", "4c", 0, 0.0015, 0.25], ["Pb", "8f", 0, 0.221, 0.0242], ["Pb", "8g", 0.2261, 0.7178, 0.25], ["Mn", "4c", 0, 0.4182, 0.25], ["Sb", "8e", 0.3251, 0, 0], ["O", "4c", 0, 0.201, 0.25], ["O", "8f", 0, 0.4387, 0.6016], ["O", "16h", 0.1611, 0.3622, 0.1081], ["O", "16h", 0.1844, 0.0774, 0.1074]], "relaxed_in": "r²SCAN+U (U = 1.7 eV on Mn)", "starting_structure": "a measured one from the Crystallography Open Database"}, "ground_state": {"method": "r²SCAN+U", "program": "dft", "energy_above_hull_meV_per_atom": 0, "magnetic_order": "antiferromagnetic"}, "notes_on_the_results": {"notes": ["Holes, whose edge lies at the zone-boundary point k = (0.5, 0.5, 0.5): 5.20 mₑ along a, 9.65 along c and 80 along b, with a harmonic mean of 9.72. Their density-of-states mass, with all bands and valleys, is 8.31 mₑ. At the edge's own wavevector, the next band of its spin lies 0.48 eV lower. Among the states within 0.1 eV of the edge, that vertical distance falls to about 0.33 eV."], "on_the_method": {"known_error": "We have no test on magnets or on bands as narrow as its holes', whose masses depend strongly on the functional and the U, and whose real carriers often hop as small polarons."}}, "run_times": {"this_property": ["r²SCAN+U single point with band energies, 6 runs (38 atoms, 72 k-points, spin-polarised): from 68 s (bands at 24 k-points) to 9.6 min (bands at 320 k-points) on 16 vCPUs (AMD EPYC), summing to 27 min.", "BoltzTraP2, band interpolation and Boltzmann transport (38 atoms, 6 bands, 246 irreducible k-points): 7 s on 4 vCPUs (AMD EPYC).", "Together these used 7.1 vCPU-hours."]}}